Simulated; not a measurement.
{"formula": "Ca3AgGa2", "space_group": "Cmmm", "property": "plasma frequency and Fermi velocity", "method": {"name": "r²SCAN", "program": "The DFT code and BoltzTraP2 26.3.1", "known_error": "In our tests on 28 metals, its plasma frequencies missed the measured ones by 13% in the median and were mostly too high, most of all in the magnets Fe and FeSn, at 1.7 and 2.6 times the measured."}, "notes": ["BoltzTraP2 interpolated the bands from 602 irreducible k-points. The sums over the Fermi surface are at 300 K, without spin–orbit coupling. The plasma frequency is Drude's, unscreened. All electrons are taken to have one mean free path λ, which isn't calculated. Correlations that make electrons heavier are left out."], "structure": {"cell": {"a": 5.182, "b": 15.577, "c": 3.646}, "sites": [["Ca", "2a", 0, 0, 0], ["Ca", "4i", 0, 0.3331, 0], ["Ag", "2c", 0.5, 0, 0.5], ["Ga", "4j", 0, 0.1681, 0.5]], "relaxed_in": "r²SCAN", "starting_structure": "a calculated one from the Alexandria database"}, "values": {"plasma_frequency_eV": 5.5, "rms_fermi_velocity_1e5_m_per_s": 7.36, "resistivity_times_mean_free_path_1e-16_ohm_m2": 12.9, "lowest_plasma_frequency_eV": 5.33, "highest_plasma_frequency_eV": 5.69, "resistivity_times_mean_free_path_along_best_axis_1e-16_ohm_m2": 11.4, "resistivity_times_mean_free_path_along_worst_axis_1e-16_ohm_m2": 13.8}, "ground_state": {"method": "r²SCAN", "program": "dft", "energy_above_hull_meV_per_atom": 46, "magnetic_order": "none"}, "notes_on_the_results": {"notes": ["The plasma frequency is 5.69 eV along c, 5.46 along b and 5.33 along a, with a root mean square of 5.50. On their own k-mesh, these sums have 0.52 states per eV and atom at the Fermi level.", "The resistivity times λ is 11.4 × 10⁻¹⁶ Ω m² along c, 13.6 along b and 13.8 along a, with a harmonic mean of 12.9."]}, "run_times": {"this_property": ["r²SCAN single point with band energies (6 atoms, 288 k-points, bands at 100 k-points): 20 s on 4 vCPUs (AMD EPYC).", "r²SCAN single point with band energies, 4 runs (6 atoms, 288 k-points): from 7 s (bands at 320 k-points) to 12 s (bands at 602 k-points) on 16 vCPUs (AMD EPYC), summing to 36 s.", "BoltzTraP2, band interpolation and Boltzmann transport, 3 runs (6 atoms, 5 bands): from 10 s (100 irreducible k-points) to 14 s (602 irreducible k-points) on 4 vCPUs (AMD EPYC), summing to 36 s.", "Together these used 13 vCPU-minutes."]}}